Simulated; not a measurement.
{"formula": "Pd2Cu5Ag2", "space_group": "C2/m", "property": "relaxed structure and formation energy", "method": {"name": "r²SCAN", "program": "dft", "known_error": "On alloys and other crystals with few anions or none in our tests, it missed measured formation enthalpies by 0.05 eV per atom and volumes by 1.5% on average. Its competing phases and elements may have used any of our builds. Put on one zero, their energies agreed within 0.13 meV per atom in nine of ten, but about one magnetic run in fifty ended in another state."}, "notes": ["A learned potential took the relaxation's first steps, and DFT finished it. No distortion of lower symmetry was looked for, except any that an order of spins or orbitals brings, so the crystal may be unstable against one.", "The hull is built from a list of measured and predicted phases of these elements, in the same method. Most of those were relaxed by a learned potential and then loosely by DFT, which in a few left the potential's cell as it was.", "In our tests the cohesive energies of 22 transition metals missed by 0.4 eV per atom on average, and a compound carries its elements' errors in proportion.", "The states at the Fermi level are averaged over about 0.1 eV.", "A label such as Cu1 counts that element's sites, in the structure's order.", "The formation energy is relative to fcc Pd (ferromagnetic in r²SCAN, unlike the real metal; the moments lower that metal by about 10 meV per Pd atom), fcc Cu and fcc Ag.", "Our list of phases has no other structure of this formula, so none was compared."], "structure": {"cell": {"a": 11.205, "b": 3.86, "c": 5.942, "beta": 108.6}, "sites": [["Pd", "4i", 0.4373, 0, 0.681], ["Cu", "2a", 0, 0, 0], ["Cu", "4i", 0.218, 0, 0.3154], ["Cu", "4i", 0.3344, 0, 0.0062], ["Ag", "4i", 0.1191, 0, 0.6741]], "relaxed_in": "r²SCAN", "before_relaxation": {"source": "a calculated one from the Alexandria database", "space_group": "C2/m", "cell": {"a": 11.278, "b": 3.905, "c": 6.059, "beta": 108.17}, "sites": [["Pd", "4i", 0.4373, 0, 0.6801], ["Cu", "2a", 0, 0, 0], ["Cu", "4i", 0.2182, 0, 0.3167], ["Cu", "4i", 0.3346, 0, 0.0061], ["Ag", "4i", 0.1189, 0, 0.6736]]}}, "values": {"formation_energy_eV_per_atom": -0.023, "energy_above_hull_meV_per_atom": 64, "cohesive_energy_eV_per_atom": 3.74, "band_gap_eV": 0.0, "states_at_fermi_level_per_eV_per_atom": 0.28, "unenhanced_sommerfeld_coefficient_mJ_per_K2_per_mol_of_atoms": 0.66, "density_g_per_cm3": 10.17, "volume_Å3_per_atom": 13.53, "magnetic_order": "none", "dimensions_of_bonding": 3, "is_polar": false, "nearest_neighbours_Å": {"Pd–Cu": 2.55, "Cu–Cu": 2.56, "Cu–Ag": 2.58}, "neighbours": {"Pd": "7 Cu at 2.55 to 2.71 Å, 4 Ag (2 at 2.78 and 2 at 2.82 Å) and 1 Pd at 2.92 Å [cuboctahedron]", "Cu1": "6 Cu (2 at 2.56 and 4 at 2.69 Å), 4 Pd at 2.64 Å and 2 Ag at 2.68 Å [cuboctahedron]", "Cu2": "6 Cu at 2.56 to 2.84 Å, 3 Pd (2 at 2.60 and 1 at 2.71 Å) and 3 Ag (2 at 2.64 and 1 at 2.70 Å) [cuboctahedron]", "Cu3": "2 Pd at 2.55 and 2.64 Å, 7 Cu (1 at 2.57, 2 at 2.65 and 4 at 2.69 Å) and 3 Ag (1 at 2.58 and 2 at 2.64 Å) [cuboctahedron]", "Ag": "7 Cu at 2.58 to 2.70 Å, 4 Pd (2 at 2.78 and 2 at 2.82 Å) and 1 Ag at 2.81 Å [cuboctahedron]"}, "lowest_mixture_of_other_formulas": [{"formula": "PdCu3", "space_group": "P4/mmm", "share_of_atoms": 0.741, "formation_energy_eV_per_atom": -0.102, "structure_is_from": "the Materials Project"}, {"formula": "PdAg7", "space_group": "Fm-3m", "share_of_atoms": 0.148, "formation_energy_eV_per_atom": -0.039, "structure_is_from": "Alexandria"}, {"formula": "PdAg5", "space_group": "Cmmm", "share_of_atoms": 0.111, "formation_energy_eV_per_atom": -0.052, "structure_is_from": "Alexandria"}], "energy_above_that_mixture_meV_per_atom": 64}, "notes_on_the_results": {"notes": ["No lower state came from starting with parallel spins."]}, "run_times": {"relaxation_and_ground_state": ["The learned potential PET-MAD, first guess at the structure, which DFT may not use (9 atoms): 12 s on 4 vCPUs (AMD EPYC).", "r²SCAN single point, 2 runs (9 atoms): 19 s (72 k-points, spin-polarised) and 19 s (288 k-points, light settings) on 4 vCPUs (Intel Xeon).", "r²SCAN single point, 3 runs (9 atoms): from 8 s (288 k-points, spin-polarised, light settings) to 27 s (784 k-points) on 16 vCPUs, summing to 45 s.", "r²SCAN relaxation, 2 runs (9 atoms): 13 s (360 k-points, 6 steps) and 21 s (784 k-points, 5 steps) on 16 vCPUs.", "r²SCAN single point with band energies (9 atoms, 360 k-points, bands at 488 k-points): 21 s on 16 vCPUs (Intel Xeon).", "Together these used 30 vCPU-minutes."]}}